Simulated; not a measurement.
{"formula": "SrSi7N10", "space_group": "Pc", "property": "point defect", "of": {"defect": "N vacancy", "site": ["N", "2a", 0.6319, 0.1298, 0.3006]}, "method": {"name": "DD-RSH-CAM supercell at one k-point, with the atoms held where r²SCAN left them after a search in PBEsol, and corrected for its size", "program": "VASP 6.6.1, with our DFT code for the band gap and the permittivities, and pydefect 0.10.1 for the correction", "known_error": "Seven anion vacancies' levels were 0.2 eV from measured ones on average."}, "notes": ["Only the nearest neighbours are listed, so longer bonds may be left out.", "The remaining notes are on the crystal's structure and ground state.", "The gap in r²SCAN is typically 20 to 30% too narrow, by our tests."], "caution": "Some of these results are doubtful; see the notes after them.", "values": {"host_band_gap_eV": 6.33, "stable_charges": [3, 1, 0, -1, -2, -3], "further_charges_may_be_stable": true, "transition_levels": [{"charges": "+3/+1", "above_valence_band_eV": 2.1, "below_conduction_band_eV": 4.23}, {"charges": "+1/0", "above_valence_band_eV": 3.69, "below_conduction_band_eV": 2.65}, {"charges": "0/-1", "above_valence_band_eV": 3.96, "below_conduction_band_eV": 2.37}, {"charges": "-1/-2", "above_valence_band_eV": 5.23, "below_conduction_band_eV": 1.1}, {"charges": "-2/-3", "above_valence_band_eV": 5.58, "below_conduction_band_eV": 0.75}]}, "structure": {"cell": {"a": 6.835, "b": 6.729, "c": 9.61, "beta": 106.11}, "sites": [["Sr", "2a", 0.005, 0.0507, 0.0054], ["Si", "2a", 0.1015, 0.3761, 0.3556], ["Si", "2a", 0.2852, 0.3654, 0.6721], ["Si", "2a", 0.4121, 0.0258, 0.3372], ["Si", "2a", 0.467, 0.3708, 0.9773], ["Si", "2a", 0.5972, 0.0267, 0.649], ["Si", "2a", 0.6548, 0.3805, 0.2811], ["Si", "2a", 0.8419, 0.395, 0.5913], ["N", "2a", 0.0635, 0.3821, 0.532], ["N", "2a", 0.2037, 0.156, 0.3335], ["N", "2a", 0.2471, 0.416, 0.8405], ["N", "2a", 0.3827, 0.1317, 0.6879], ["N", "2a", 0.4524, 0.4619, 0.1411], ["N", "2a", 0.5043, 0.1175, 0.9931], ["N", "2a", 0.6319, 0.1298, 0.3006], ["N", "2a", 0.6644, 0.4986, 0.4406], ["N", "2a", 0.7952, 0.1659, 0.6437], ["N", "2a", 0.872, 0.422, 0.2263]], "relaxed_in": "r²SCAN", "starting_structure": "a calculated one from the Materials Project"}, "ground_state": {"method": "r²SCAN", "program": "our DFT code", "energy_above_hull_meV_per_atom": 16, "magnetic_order": "none"}, "notes_on_the_results": {"notes": ["Charges from +3 to −3 were calculated, in a supercell of 72 atoms whose images lie 9.6 Å apart. There, at one mean-value k-point, away from Γ, VASP relaxed 19 defect structures with PBEsol, and then, with r²SCAN, the best at each charge that the defect held. A relaxation stops, often at its first step in the second functional, once it is predicted to gain under 4 meV more in the first or 8 meV in the second, and that gain is counted. One that runs out of steps may have up to 50 meV left. The size correction (after Kumagai and Oba) uses a static permittivity of 9 to 25 by axis. Of three sites it is on the one that is lowest at a charge of +3, by 0.39 and 2.49 eV in PBEsol. Its other charges were started only there, and on another site its levels may differ. Of the ten sites that N has, only three were calculated.", "VASP then ran DD-RSH-CAM on seven of the defect's structures and on the perfect cell, with the atoms held. Those are the states that were stable in r²SCAN or might become so, and the hybrid hasn't tested any other charge. The valence-band top is the perfect cell's highest level, moved by r²SCAN's step from its k-point to the true top, and the gap of 6.3 eV is DD-RSH-CAM's by our DFT code. DD-RSH-CAM's share of exact exchange falls from 100% at short range to 25% at long range, which is the inverse of the crystal's electronic permittivity, and is half way between at 0.3 Å.", "As the Fermi level rises through the gap, the defect's charge goes from +3 to +1, then 0, then −1, then −2, then −3. (+3/+1) lies 2.10 eV above the valence-band top and 4.23 eV below the conduction-band bottom. It takes more than one electron at once (negative U), and there the charge +2 lies 0.21 eV higher. (+1/0) lies 3.69 eV above the valence-band top and 2.65 eV below the conduction-band bottom. (0/−1) lies 3.96 eV above the valence-band top and 2.37 eV below the conduction-band bottom. (−1/−2) lies 5.23 eV above the valence-band top and 1.10 eV below the conduction-band bottom. (−2/−3) lies 5.58 eV above the valence-band top and 0.75 eV below the conduction-band bottom.", "Counting from the valence-band top, the study from r²SCAN's energies, in HSE06's gap of 5.3 eV, has (+3/+1) at 1.21 eV; (+1/0) at 2.97 eV; (0/−1) at 3.24 eV; (−1/−2) at 4.45 eV; (−2/−3) at 4.84 eV. That puts (+3/+1) 4.11 eV, (+1/0) 2.35 eV, (0/−1) 2.08 eV, (−1/−2) 0.87 eV and (−2/−3) 0.49 eV below HSE06's conduction-band bottom.", "At a charge of +3, one Si atom nearby moves 1.2 Å away from the site, and then has 4 N at 1.69 to 1.83 Å. At a charge of +1, its 3 nearest Si (at first 1.71 to 1.78 Å away) move by up to 0.1 Å outwards and 0.2 Å inwards. At a charge of 0, with one unpaired electron and 65% of the atoms' spin on two Si and one N, its 3 nearest Si (at first 1.71 to 1.78 Å away) move by up to 0.1 Å outwards and 0.3 Å inwards. At a charge of −1, its 3 nearest Si (at first 1.71 to 1.78 Å away) move by up to 0.1 Å outwards and 0.4 Å inwards. At a charge of −2, with one unpaired electron and 40% of the atoms' spin on one Si and one Sr, its 3 nearest Si (at first 1.71 to 1.78 Å away) move by up to 0.5 Å inwards.", "The study in r²SCAN has these doubts, which the hybrid hasn't tested. With the Fermi level at the conduction-band bottom, Si on N's site and a distant vacancy of Si together cost 1.2 eV less, so there this vacancy may turn into such a pair.", "In the study in r²SCAN, the last electron at a charge of −3 is bound hardly more deeply, if at all, than one that traps itself in the perfect crystal, which gains perhaps 0.70 eV with its self-interaction avoided. So it may belong or pass to the host, and that charge may not be stable."]}, "run_times": {"this_property": ["Our DFT code, r²SCAN DFPT permittivity and Born charges with their ground state (36 atoms, 24 k-points, further k-points of its own for the field's response): 27 s on 16 vCPUs (AMD EPYC).", "Our DFT code, RPA@r²SCAN dielectric matrix at one q-point with its ground state (36 atoms, 2 k-points, 1,771 empty bands, 150 eV screening cutoff): 76 s on 16 vCPUs (AMD EPYC).", "Our DFT code, DD-RSH-CAM single point (36 atoms, 12 k-points): 1.8 min on 16 vCPUs (AMD EPYC).", "Our DFT code, DD-RSH-CAM's screened stand-in single point with band energies (36 atoms, 12 k-points, bands at 1 k-point): 2.3 min on 16 vCPUs (AMD EPYC).", "Our DFT code, r²SCAN single point (36 atoms, 24 k-points): 22 s on 4 vCPUs (AMD EPYC).", "Our DFT code, HSE06 single point with band energies (36 atoms, 12 k-points, bands at 1 k-point): 1.8 min on 16 vCPUs (AMD EPYC).", "Our DFT code, r²SCAN single point with band energies (36 atoms, 48 k-points, bands at 4 k-points): 13 s on 16 vCPUs (AMD EPYC).", "Our DFT code, r²SCAN DFPT Γ-point phonons, permittivity and Born charges with their ground state (36 atoms, 24 k-points, further k-points of its own for the field's response): 1.7 min on 16 vCPUs (AMD EPYC).", "pydefect, finite-size charge corrections, 28 runs: 2 to 3 s each on 4 vCPUs (AMD EPYC), summing to 71 s.", "Its runs, timed or not, include those on the perfect crystal, and the semilocal search for the defect's structures."]}}